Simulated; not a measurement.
{"formula": "Rb2InNpBr6", "space_group": "P2_1/c", "property": "band gap", "method": {"name": "HSE06, without phonons or spin–orbit coupling", "program": "dft", "known_error": "We have no test on such magnets, and in our tests on four magnetic dioxides of actinides HSE06 missed the measured gap by 0.3 eV on average."}, "notes": ["The least direct gap is taken within one spin.", "Spin–orbit coupling, which is left out, splits a partly filled f shell, and may change this gap markedly.", "Coordinates of k are in the reciprocal axes of the conventional cell.", "The remaining notes are on the crystal's structure and ground state.", "A partly filled 5f shell has several states in r²SCAN, and a calculation can end in one that is up to 0.1 eV per atom above the lowest, with another gap and another ranking of the magnetic orders.", "The ground state's moments on neptunium are the spins alone, without the orbital moments that spin–orbit coupling brings. The real moments on neptunium, and their order, may be quite different, or they may vanish.", "r²SCAN puts the filled 5f levels of neptunium too high and the empty ones too low, so the real gap may be much wider than r²SCAN's, as it was by 1.5 to 2 eV in our tests of three dioxides.", "r²SCAN+rVV10 can choose the wrong magnetic order, or give one to a crystal that really has none."], "caution": "The crystal's structure or ground state is in some doubt; see the notes after the results.", "values": {"band_gap_eV": 3.33, "gap_type": "indirect", "valence_top_at": "zone-boundary point k = (0, 0.5, 0.5)", "conduction_bottom_at": "zone-boundary point k = (0.5, 0, 0)", "least_direct_gap_eV": 3.42, "least_direct_gap_at": "zone-boundary point k = (0.5, 0, 0)", "band_gap_with_spin_orbit_eV": null}, "structure": {"cell": {"a": 7.6, "b": 8.713, "c": 13.258, "beta": 121.63}, "sites": [["Rb", "4e", 0.2036, 0.0956, 0.7504], ["In", "2a", 0, 0, 0], ["Np", "2d", 0.5, 0, 0.5], ["Br", "4e", 0.1323, 0.1687, 0.4467], ["Br", "4e", 0.2825, 0.7091, 0.4372], ["Br", "4e", 0.392, 0.0493, 0.2592]], "relaxed_in": "r²SCAN+rVV10", "starting_structure": "a calculated one from the Alexandria database"}, "ground_state": {"method": "r²SCAN+rVV10", "program": "dft", "energy_above_hull_meV_per_atom": 52, "band_gap_eV": 1.8, "band_gap_with_spin_orbit_eV": 1.68, "magnetic_order": "ferromagnetic", "kind_of_order_is_decided_in_this_method": false}, "notes_on_the_results": {"notes": ["Both edges belong to the majority spin.", "HSE06 with spin–orbit coupling isn't set up here for magnets. The change that the coupling makes in r²SCAN+rVV10 would leave a gap of 3.21 eV, but what it does to this partly filled shell there needn't hold in HSE06.", "The remaining notes are on the crystal's structure and ground state.", "The magnetic order is undecided, since the lowest states are too close to rank with confidence. The spins lie 7.6 Å or more apart and hardly couple, so they would be paramagnetic at all but the lowest temperatures."]}, "run_times": {"this_property": ["HSE06 single point with band energies, 2 runs (20 atoms, 12 k-points, bands at 6 k-points, spin-polarised): 6.0 to 7.3 min each on 32 vCPUs (AMD EPYC).", "PBEsol+U single point, 2 runs (20 atoms, 4 k-points, spin-polarised): 25 to 68 s each on 4 vCPUs (Intel Xeon).", "PBEsol+U single point (20 atoms, 4 k-points, spin-polarised): 2.1 min on 16 vCPUs (Intel Xeon).", "PBEsol+U search for the lowest filling of the orbitals (20 atoms, 4 k-points, spin-polarised, light settings): 6.3 min on 4 vCPUs (Intel Xeon).", "Together these used 8.2 vCPU-hours."]}}